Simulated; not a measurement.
{"formula": "C10H10Br4MnN2", "space_group": "C2/c", "property": "magnetocrystalline anisotropy and orbital moments", "method": {"name": "r²SCAN with spin–orbit coupling, in the projected form, by second variation", "program": "dft", "known_error": "On insulators with first-row d³ or high-spin d⁵ ions in our tests, it missed the measured anisotropy by up to 0.35 meV per magnetic atom. On eight of those in the DFT code, second variation missed by up to 0.13 meV, which was half of that crystal's measured value, and gave the wrong sign for one with a tiny anisotropy. r²SCAN has no unique form for spins that can tilt. On 60 random magnets with small cells, in the DFT code but with older PAW data and coarser k-meshes, the spin–orbit part in its multicollinear form, which we trust less, differed from the projected form's by a median of 21%, and had the other sign for 6. In the projected form, second variation came within 10% of self-consistent runs for 56 of the 58 of those that had both."}, "notes": ["These values belong to the calculated collinear order, which may well not be the real one, and another order would have others.", "The anisotropy is for 0 K, and includes the dipolar energy. We haven't tested the orbital moments against measurements.", "The remaining notes are on the crystal's structure and ground state.", "Without a U, the gap in r²SCAN+rVV10 of a compound with moments on an open d shell can be several times too narrow.", "r²SCAN+rVV10 can choose the wrong magnetic order, or give one to a crystal that really has none."], "caution": "Some of these results are doubtful; see the notes after them.", "structure": {"cell": {"a": 15.831, "b": 13.103, "c": 7.006, "beta": 114.24}, "sites": [["N", "8f", 0.2242, 0.0831, 0.1352], ["H", "8f", 0.0481, 0.2415, 0.905], ["H", "8f", 0.0738, 0.0832, 0.3197], ["H", "8f", 0.2096, 0.2367, 0.1784], ["H", "8f", 0.2089, 0.4147, 0.7512], ["H", "8f", 0.2348, 0.0717, 0.5927], ["Mn", "4e", 0, 0.417, 0.25], ["C", "8f", 0.0472, 0.0798, 0.8332], ["C", "8f", 0.0861, 0.1705, 0.9368], ["C", "8f", 0.1, 0.0098, 0.3909], ["C", "8f", 0.1754, 0.17, 0.0894], ["C", "8f", 0.1892, 0.0061, 0.5421], ["Br", "8f", 0.1036, 0.4363, 0.0236], ["Br", "8f", 0.114, 0.2777, 0.4915]], "relaxed_in": "r²SCAN+rVV10", "starting_structure": "a measured one from the Crystallography Open Database"}, "values": {"anisotropy_constant_MJ_per_m3": 0.03, "anisotropy_energy_meV_per_magnetic_atom": 0.062, "easy_axis": "[1 0 −0.72]", "hard_axis": "[0.28 0 1]", "direction_is_clear_of_the_known_error": false, "orbital_moments_μB": {"spins along [1 0 −0.72]": {"Mn": 0.014}, "spins along b": {"Mn": 0.012}}}, "ground_state": {"method": "r²SCAN+rVV10", "program": "dft", "energy_above_hull_meV_per_atom": 178, "magnetic_order": "antiferromagnetic", "kind_of_order_is_decided_in_this_method": false}, "notes_on_the_results": {"notes": ["In the calculated order, spins are opposed in all of the Mn–Mn pairs at 4.12 Å. The real crystal's pattern can be another.", "Spin–orbit coupling is added to the collinear state by second variation. In r²SCAN the spin moments within atomic spheres are Mn ±4.48 μB. Without spin–orbit coupling, and on a rough k-mesh, the gap is about 0.8 eV.", "The easiest direction comes out as [1 0 −0.72]. Spins along b cost 0.062 meV per magnetic atom more, and along [0.28 0 1], the hardest, 0.071. The barrier between the first two is K = 0.0300 MJ/m³, to within about 0.0001 from the k-points and their smearing. In our tests on insulators semilocal functionals have missed by as much as this K, so which direction is easiest is in some doubt.", "In meV per magnetic atom, the energy along b less that along [1 0 −0.72] is made of +0.061 from spin–orbit coupling in second variation and +0.001 from the dipolar fields between the atoms (without a sample's shape). Half the change in each element's spin–orbit energy is N +0.000, H +0.000, Mn +0.028, C +0.000, Br +0.032. That splits what two elements cause together equally between them, and would add up to the first part if second order were exact.", "Orbital moments are means over a site's atoms, projected on orthogonalised (Löwdin) atomic orbitals, in second variation, and positive where parallel to the atom's spin.", "The dipolar part is summed over the spin density of the run without spin–orbit coupling. It leaves out each atom's field on itself, taking an atom to be all the points that lie nearest to it.", "In its projected form, r²SCAN sees the spin density only along the direction that is being tested, so a tilt of the spins away from that direction has no exchange field.", "The finest k-mesh has 192 points, with a smearing of 0.05 eV. The directions are compared by their free energies at that smearing. The PAW data and the cutoff, of 561 eV, are the defaults of the DFT code.", "The remaining notes are on the crystal's structure and ground state.", "The magnetic order is undecided, since the lowest states are too close to rank with confidence.", "The gap depends on the order: in r²SCAN+rVV10 and on the same k-points, another state, with a net moment of 5.0 μB per formula unit, has a gap that is 0.08 eV narrower."]}, "run_times": {"this_property": ["r²SCAN single point (54 atoms, 24 k-points, spin-polarised): 38 s on 8 vCPUs (Intel Xeon).", "NumPy and SciPy, dipolar sum over the spin density: 84 s on 8 vCPUs (Intel Xeon).", "r²SCAN single point with force-theorem magnetic anisotropy, continued from the converged state, 2 runs (54 atoms, 24 k-points, spin-polarised): 2.1 min and 6.1 min (192-point k-mesh for the non-self-consistent bands) on 8 vCPUs (Intel Xeon).", "Together these used 82 vCPU-minutes."]}}